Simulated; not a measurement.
{"material": "amorphous Ta₄₁Zr₂₉Hf₂₄Y₆ oxide", "family": "amorphous high-κ oxides", "design": {"base": "Ta", "second": "Zr", "second_percent": 29, "third": "Y", "third_percent": 6, "fourth": "Hf", "fourth_percent": 24, "nitrogen": 0}, "nominal_atomic_percent": {"Hf": 7.56, "O": 68.5, "Ta": 12.91, "Y": 1.89, "Zr": 9.13}, "method": "One cell of this glass, which learned potentials quenched from the melt and DFT then relaxed. One cell's values scatter about the glass's. Springs kept the hot anions from pairing. So fast a quench leaves more disorder than a real glass has, and the composition may really crystallise or unmix. VASP then calculated the cells in r²SCAN+rVV10 at one k-point, without spin. A cell counts as relaxed if no force is over 0.15 eV/Å. A learned potential proposes how the ions follow a strain or a field, and directions in which it slides are pinned. That can leave one cell's modulus a fifth too high. The moduli are Voigt's averages, an upper bound. Neighbours are counted within 1.32 times the cation's usual distance to its three nearest anions, and their means are over the cations. The mean bond length averages each kind of bond's median. The formation energy is from the elements' crystals and molecules, whose runs had their own cutoff and k-meshes, with no correction. The electrons' responses are plain r²SCAN's. The spectrum is of independent electrons on a finer mesh, with the empty bands raised by HSE06's shift. Tauc's line is fitted where α is 30,000 to 200,000 per cm, and no gap is given where it ends well below the cells' lowest transitions. The index is at 633 nm, from ε∞ in a finite field, with that spectrum's dispersion.", "check_against_measurements": {"summary": "Against measurements on dense films and bulk glasses of oxides and oxynitrides, this method's mean error, and its root-mean-square error in a change, were: density 1% low and 5% (45 cases); Young's modulus 18% low and 21% (29 cases); index 1% high and 3% (34 cases); dielectric constant κ 3% low and 37% (76 cases); Tauc gap 13% low and 23% (31 cases, and 1 with no value). Over amorphous materials of all sorts, they were 1% high and 2% for 50 bond lengths, and 1% high and 13% for 53 coordination numbers. No formation energy or thermal conductivity was compared.", "properties": {"density": {"bar": "met", "least_change_taken_as_resolved": "12%"}, "Young's modulus": {"bar": "missed, with an error in a change of 21% (23% among films), against a bar of 11% and 64% for predicting no change", "least_change_taken_as_resolved": "26%"}, "refractive index": {"bar": "missed, with an error in a change of 4.1% among films, against a bar of 3.5% and 19% for predicting no change", "least_change_taken_as_resolved": "7%"}, "dielectric constant κ": {"bar": "missed, with an error in a change of 37% (45% among films), against a bar of 15% and 90% for predicting no change", "least_change_taken_as_resolved": "57%"}, "Tauc gap": {"bar": "missed, with an error in a change of 23%, against a bar of 9% and 39% for predicting no change", "least_change_taken_as_resolved": "26%"}, "mean bond length": {"bar": "missed, with an error in a change of 2.7% among films, against a bar of 2% and 22% for predicting no change", "least_change_taken_as_resolved": "4%"}, "mean coordination number": {"bar": "missed, with an error in a change of 13% (15% among films), against a bar of 10% and 69% for predicting no change", "least_change_taken_as_resolved": "17%"}}}, "atoms_in_the_cell": {"Hf": 8, "O": 67, "Ta": 12, "Y": 2, "Zr": 9}, "density_g_per_cm3": 7.682, "youngs_modulus_gpa": 129.469, "mean_coordination": 6.323, "mean_bond_length_angstrom": 2.096, "formation_energy_ev_per_atom": -3.437, "static_dielectric_constant": 23.073, "refractive_index": 2.153, "tauc_gap_ev": 4.838, "bulk_modulus_gpa": 111.788, "shear_modulus_gpa": 49.53, "electronic_dielectric_constant": 4.469, "hse06_gap_between_levels_at_gamma_ev": 4.847, "failures": [], "structure_from_the_learned_potential": {"cubic_cell_side_angstrom": 10.738, "positions_angstrom": {"Hf": [[1.398, 10.2, 3.976], [9.632, 2.376, 7.246], [2.77, 1.645, 7.266], [0.299, 6.358, 2.868], [6.563, 8.476, 3.078], [3.975, 3.933, 9.483], [5.72, 1.176, 9.77], [9.903, 3.494, 3.505]], "O": [[2.17, 1.189, 3.174], [2.127, 3.611, 10.661], [3.405, 9.743, 3.768], [4.396, 5.179, 0.578], [2.138, 8.891, 0.43], [8.453, 5.589, 9.241], [9.136, 0.985, 8.754], [5.29, 0.592, 4.695], [9.727, 5.015, 2.132], [0.385, 2.803, 1.832], [9.926, 6.713, 4.544], [2.945, 8.086, 5.84], [8.006, 9.958, 3.427], [0.113, 6.041, 9.948], [4.657, 10.139, 10.043], [8.397, 1.202, 5.999], [2.37, 10.701, 5.933], [8.359, 4.367, 4.4], [6.971, 9.947, 9.217], [1.25, 0.953, 0.122], [1.762, 6.178, 1.414], [10.634, 9.969, 5.377], [3.797, 1.912, 9.063], [7.511, 6.71, 2.935], [10.335, 3.237, 9.236], [6.526, 7.935, 0.603], [6.664, 10.098, 6.318], [0.872, 4.659, 3.913], [5.201, 2.912, 0.018], [4.563, 8.542, 7.606], [6.492, 7.075, 8.622], [0.224, 10.257, 2.402], [4.599, 0.717, 7.03], [0.466, 5.304, 7.469], [0.697, 1.257, 7.432], [9.054, 8.049, 9.897], [7.127, 4.5, 1.135], [6.596, 1.802, 8.15], [3.979, 7.695, 9.772], [2.252, 3.561, 8.014], [10.674, 3.126, 5.626], [6.014, 2.122, 2.565], [9.41, 9.112, 7.454], [5.502, 4.523, 8.333], [8.903, 1.993, 2.532], [2.726, 5.772, 9.35], [8.188, 3.747, 7.34], [3.628, 3.042, 2.301], [9.966, 7.61, 1.672], [4.125, 7.482, 2.129], [0.194, 9.767, 9.422], [3.088, 3.133, 5.687], [5.862, 2.977, 5.607], [6.425, 5.679, 5.956], [2.515, 10.447, 8.44], [7.578, 8.104, 4.978], [5.374, 4.814, 3.432], [5.736, 10.217, 2.172], [7.353, 1.417, 0.208], [5.144, 8.149, 4.468], [8.63, 6.406, 6.814], [1.505, 8.068, 3.484], [9.13, 10.429, 0.456], [3.429, 5.694, 6.817], [3.086, 5.774, 4.415], [3.55, 0.846, 0.963], [1.314, 7.864, 7.852]], "Ta": [[6.394, 1.348, 6.348], [2.718, 10.463, 10.309], [3.305, 6.711, 0.612], [3.139, 7.252, 7.796], [8.915, 9.921, 9.253], [0.971, 4.541, 9.237], [5.563, 3.877, 1.796], [7.198, 5.274, 7.821], [2.121, 2.299, 1.425], [8.145, 6.204, 4.78], [5.832, 8.413, 9.665], [3.306, 7.572, 3.973]], "Y": [[8.378, 6.277, 0.726], [9.723, 1.904, 0.211]], "Zr": [[0.785, 9.945, 7.333], [7.444, 0.738, 2.086], [8.506, 9.775, 5.473], [4.313, 0.83, 2.984], [4.792, 4.612, 5.32], [0.025, 9.178, 0.821], [9.895, 6.924, 8.313], [1.577, 4.461, 5.809], [4.402, 9.74, 5.878]]}}, "structure_relaxed_by_dft": {"cubic_cell_side_angstrom": 10.702, "positions_angstrom": {"Hf": [[1.386, 10.168, 3.953], [9.609, 2.366, 7.231], [2.766, 1.644, 7.236], [0.281, 6.327, 2.882], [6.507, 8.421, 3.036], [3.953, 3.93, 9.459], [5.688, 1.175, 9.732], [9.873, 3.453, 3.516]], "O": [[2.149, 1.205, 3.174], [2.116, 3.609, 10.631], [3.386, 9.707, 3.736], [4.393, 5.179, 0.579], [2.133, 8.833, 0.422], [8.437, 5.579, 9.202], [9.116, 0.992, 8.73], [5.286, 0.59, 4.674], [9.689, 4.982, 2.132], [0.362, 2.805, 1.829], [9.894, 6.718, 4.555], [2.934, 8.065, 5.842], [7.979, 9.88, 3.387], [0.105, 6.036, 9.951], [4.622, 10.102, 10.016], [8.394, 1.179, 5.978], [2.368, 10.671, 5.894], [8.336, 4.336, 4.396], [6.934, 9.937, 9.169], [1.241, 0.985, 0.098], [1.761, 6.165, 1.439], [10.595, 9.933, 5.349], [3.77, 1.907, 9.041], [7.478, 6.665, 2.915], [10.289, 3.235, 9.202], [6.489, 7.922, 0.595], [6.644, 10.059, 6.29], [0.864, 4.642, 3.906], [5.175, 2.905, 0.014], [4.583, 8.528, 7.595], [6.48, 7.051, 8.578], [0.244, 10.21, 2.358], [4.595, 0.736, 7.006], [0.457, 5.308, 7.455], [0.702, 1.248, 7.415], [9.051, 8.042, 9.891], [7.121, 4.467, 1.108], [6.583, 1.804, 8.125], [3.962, 7.664, 9.722], [2.23, 3.557, 7.98], [10.654, 3.097, 5.604], [6.005, 2.106, 2.54], [9.369, 9.074, 7.439], [5.479, 4.506, 8.302], [8.874, 1.952, 2.552], [2.702, 5.764, 9.333], [8.167, 3.727, 7.306], [3.629, 3.036, 2.292], [9.905, 7.58, 1.702], [4.147, 7.453, 2.141], [0.214, 9.745, 9.386], [3.087, 3.121, 5.666], [5.864, 2.975, 5.566], [6.406, 5.662, 5.933], [2.531, 10.402, 8.382], [7.514, 8.058, 4.956], [5.356, 4.817, 3.414], [5.71, 10.171, 2.157], [7.329, 1.42, 0.188], [5.118, 8.129, 4.466], [8.598, 6.391, 6.787], [1.489, 8.036, 3.495], [9.085, 10.394, 0.455], [3.439, 5.668, 6.812], [3.06, 5.746, 4.417], [3.521, 0.836, 0.959], [1.316, 7.837, 7.846]], "Ta": [[6.396, 1.355, 6.319], [2.675, 10.432, 10.257], [3.29, 6.713, 0.62], [3.141, 7.234, 7.781], [8.868, 9.899, 9.22], [0.963, 4.538, 9.23], [5.547, 3.862, 1.781], [7.175, 5.258, 7.786], [2.105, 2.289, 1.438], [8.107, 6.179, 4.759], [5.801, 8.401, 9.606], [3.294, 7.549, 3.967]], "Y": [[8.36, 6.243, 0.728], [9.674, 1.918, 0.21]], "Zr": [[0.796, 9.905, 7.29], [7.434, 0.703, 2.061], [8.476, 9.712, 5.435], [4.303, 0.83, 2.965], [4.766, 4.593, 5.299], [0.007, 9.106, 0.794], [9.866, 6.909, 8.285], [1.577, 4.458, 5.798], [4.411, 9.711, 5.868]]}}, "run_times": ["melt and quench on the learned potential PET-MAD-S 1.6 (with VASP's single points, to correct its pressure), 6 runs (98 to 102 atoms): 6,001 to 6,457 s each on 4 vCPUs (AMD EPYC).", "r²SCAN+rVV10 relaxation in VASP, 6 runs (98 to 102 atoms): 452 to 2,292 s each on 16 vCPUs (AMD EPYC).", "r²SCAN response to a field in VASP, 4 runs (98 to 102 atoms): 874 to 2,245 s each on 16 vCPUs (AMD EPYC, Intel Xeon).", "r²SCAN+rVV10 force constants in VASP, 4 runs (98 to 102 atoms): 384 to 741 s each on 16 vCPUs (AMD EPYC, Intel Xeon).", "r²SCAN+rVV10 elastic constants in VASP, 6 runs (98 to 102 atoms): 531 to 1,537 s each on 16 vCPUs (AMD EPYC).", "HSE06 levels in VASP, 4 runs (98 to 102 atoms): 188 to 334 s each on 16 vCPUs (AMD EPYC, Intel Xeon).", "r²SCAN optical spectrum in VASP, 4 runs (98 to 102 atoms): 578 to 980 s each on 16 vCPUs (AMD EPYC, Intel Xeon)."]}